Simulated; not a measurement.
{"title": "the first reaction of H₂O₂ near the C–Si back bond of (*Si)₃CH, on 4H-SiC(000-1), with one H on each top C atom", "sort": "an etchant's first reaction at a bond", "process": "chemical etching, by neutral molecules or atoms in a vacuum, with no ions, light or solvent", "equation": "the surface + H₂O₂(g) → H₂O (near the surface, with no covalent bond to it) + O (on its neighbour Si82 and a further C96), with the surface's Si82–C96 parted", "notation": "A star marks an atom that is bound to the rest of the solid, a dot a dangling bond, and (g) one molecule or atom in the gas.", "surface": "4H-SiC(000-1), with one H on each top C atom.", "molecules": ["H₂O₂, hydrogen peroxide"], "method": {"slab": "The slab was cut from the bulk crystal, with 4 bilayers and an H-capped back. The lowest bilayer and its H are held. For this record DFT relaxed all but the 36 held atoms of the slab's 120 (Si₄₈C₄₈H₂₄), in a periodic cell of 10.65 by 10.65 Å at 120° (0.98 nm²) that is 27.5 Å high. The cell's sides and the held atoms' places were set beforehand, with our DFT code, another plane-wave PAW code.", "dft": "Plane-wave PAW DFT in VASP 6.6.1, with a cutoff of 500 eV, the Γ point alone, Gaussian smearing of 0.01 eV and a dipole correction. Each gas is one molecule in a box, at the same cutoff. The PAW datasets are VASP's C_GW_new, H_GW, O_GW_new and Si, whose projectors are applied in real space on slabs. Structures were converged on r²SCAN+rVV10's own forces, to 0.03 eV/Å unless a doubt says otherwise, by our optimiser, in which a learned potential only chooses the next point. Each energy is then a single point from a fresh start, with its total moment held at a whole number. Where a closed shell on a slab had orbitals that polarise easily, or a narrow gap, a start with opposed moments was tried too, and a triplet if that won, if the gap was narrow or, in r²SCAN+rVV10, if one atom had filled and empty levels close together. A molecule with a small gap was tried at other total moments. Other methods began from r²SCAN+rVV10's moments, and on a slab kept an open shell's total. The lowest state is given, and that search can miss a lower one. The values in HSE06-D3(BJ), rev-vdW-DF2 and RPBE are such single points on r²SCAN+rVV10's structures, and not those methods' own minima or saddles. RPBE has no dispersion term, so can put a state that dispersion binds, as it does a large adsorbed molecule, far too high. Short launches in RPBE start each run, seed its spins, and print the charges of r²SCAN+rVV10's orbitals, which they then hold still. Their energies and forces, of which VASP can warn, aren't used. HSE06's exact exchange is on VASP's coarser grid (PRECFOCK = Fast), which by an estimate puts about 1% of such cases off by 0.02 to 0.05 eV, or over 10% of a small value.", "search": "Paths were searched with the potential PET-MAD (PET-MAD-S 1.6, learned from r²SCAN without spin), with D3(BJ) added. From 7 choices of reacting atoms it relaxed 129 poses with the bonds half made, tried to climb from 22 of them to saddles, and drove the bonds from 10 other starts, and found 25 paths, repeats included. The choices were of these sorts: end on; side on. 4 of the lowest paths were then tried in DFT. The record gives one that runs downhill from the gas if there is one, and otherwise the lowest, preferring those without side reactions. Each saddle has a negative curvature in DFT, and was followed down on both sides. A lower path, or another reaction altogether, may exist. Any barrier between the gas and the path's start wasn't searched for in DFT. Beside those counts, a second search from 34 new starts, with another learned potential, offered DFT two further paths. The path that is given came from it. Paths that begin after some other reaction were refused.", "clusters": "A value “on a cluster” is the slab's in HSE06-D3(BJ), plus the named method's less HSE06-D3(BJ)'s on C5H22O2Si5, which is cut from each structure around the reacting atoms, with H on its 16 cut bonds. A gas is its own cluster. Those runs are PySCF's, all-electron and scalar-relativistic (X2C), with density fitting and no counterpoise correction. The functionals are in x2c-TZVPPall with added diffuse functions, and the VV10 and rVV10 terms are evaluated on densities that were converged without them. Whatever the cluster leaves out, such as most of a molecule's binding by dispersion, stays the hybrid's. As a test of the cut, the change from r²SCAN+rVV10 to HSE06-D3(BJ) in the reaction energy differs by 0.05 eV between cluster and slab, or 2% of that value. In six steps of deposition, ωB97M-V's values on a cluster lay a mean 0.07 eV (6%) from its values on the whole slab in our DFT code, mostly binding more, and 0.19 eV (25%) for one adsorption.", "zero_point_terms": "They are harmonic, from the vibrations of 14 atoms at and around the reacting bonds, with all the others held. DFT's are from central differences of 0.03 Å, which soften the turning of an X–H, so that a free H₂'s or HF's reads up to about 200i cm⁻¹. "}, "known_errors": ["Where 17 saddles from the same search were set against experiments, mostly for small molecules on silicon and metals, r²SCAN+rVV10's energy from the gas was off by 0.38 eV on average (70% of their mean size), and too low in 16. Against seven measured activation energies of eliminations from silanes, halodisilanes and germanes in the gas, r²SCAN+rVV10 with zero-point terms was off by 0.18 eV on average (8%), and missed our mark on the changes between like reactions (0.28 eV off, or about 100% of their mean size). On those molecules ωB97M-V (7%) and CCSD(T) (5%) met our marks. The highest step of one atom's removal didn't predict the measured activation energies of eight whole etches of Si and SiO₂, and missed our mark. Three of those, all by halogens or their atoms, had a stage for which no path to a stable product was found, and the other five were off by 0.8 eV on average (about 80%). These checks, and any counts of repeated searches, are from calculations in our DFT code, another code. The quickest 26 of 28 steps that were searched afresh in both codes had the same sort of outcome, though in one a search found only a part of the path. Their r²SCAN+rVV10 barriers and other energies differed by a mean 0.018 eV (under 2%), and by at most 0.05 eV but for two reaction energies (0.13 and 0.28 eV), whose searches probably found different products. The other 2 weren't compared.", "In a random 44 steps with a whole barrier, a harder search from another seed moved that by a mean 0.04 eV (3%), and lowered no highest saddle by over 0.05 eV, but in two it found only a barrier 0.3 or 0.5 eV (5 or 48%) higher. Of eight with a partial or stray path, it lowered one by 1.05 eV (75% of those barriers' mean). Of 11 with no barrier, it gave a saddle in one. ", "Energies are electronic ones, extrapolated to no smearing, with no zero-point, thermal or entropy terms and no spin–orbit coupling. They hold for this slab and coverage, and the slab's size wasn't varied for this case.", "Only this bond was searched, so the etchant may react more easily at another. "], "doubts": ["Some of these results are doubtful; see the notes after them."], "reacting_bonds": {"mechanism_searched": "A search for the cleavage of just this bond found no path from the whole etchant and surface. So this one asked only for one O–O bond's parting beside it, and the equation tells what followed.", "how_the_search_began": "side on", "bonds_to_break": ["O121–O122"], "pairs_that_the_search_drew_together": ["C85–O121", "Si82–O122"], "bonds_free_to_break_or_stay": ["C85–Si82"]}, "outcome": "One saddle was found on the path.", "values": [{"quantity": "barrier", "definition": "The energy of the saddle less that of the adsorbed complex. The path itself starts 0.04 eV above the latter, and no barrier between those two was calculated.", "eV": {"r²SCAN+rVV10": 1.73, "HSE06-D3(BJ)": 2.26, "rev-vdW-DF2": 1.5, "RPBE": 1.78, "ωB97M-V on a cluster": null}, "agreement": "The slab's 3 methods with dispersion span 0.76 eV, or 44% of r²SCAN+rVV10's value.", "zero_point_term_to_add_eV": {"r²SCAN+rVV10": -0.08}}, {"quantity": "saddle's energy from the gas", "definition": "The energy of the saddle less that of the reactants apart. It's negative where the saddle lies below the gas's level.", "eV": {"r²SCAN+rVV10": 1.48, "HSE06-D3(BJ)": 2.03, "rev-vdW-DF2": 1.29, "RPBE": 1.89, "ωB97M-V on a cluster": null}, "agreement": "The slab's 3 methods with dispersion agree on the sign, and span 0.74 eV, or 50% of r²SCAN+rVV10's value. RPBE, without dispersion, has the same sign as r²SCAN+rVV10.", "zero_point_term_to_add_eV": {"r²SCAN+rVV10": -0.05}}, {"quantity": "reverse barrier", "definition": "The energy of the saddle less that of the path's end.", "eV": {"r²SCAN+rVV10": 3.7, "HSE06-D3(BJ)": 4.24, "rev-vdW-DF2": 3.3, "RPBE": 3.19, "ωB97M-V on a cluster": null}, "agreement": "The slab's 3 methods with dispersion span 0.94 eV, or 25% of r²SCAN+rVV10's value.", "zero_point_term_to_add_eV": {"r²SCAN+rVV10": -0.15}}, {"quantity": "largest rise", "definition": "Each method's own largest rise from one state to a later one, between the reactants and the products, among the states that it calculated. In r²SCAN+rVV10 it's from the adsorbed complex to the saddle.", "eV": {"r²SCAN+rVV10": 1.73, "HSE06-D3(BJ)": 2.26, "rev-vdW-DF2": 1.5, "RPBE": 1.89, "ωB97M-V on a cluster": null}, "agreement": "The slab's 3 methods with dispersion span 0.76 eV, or 44% of r²SCAN+rVV10's value.", "zero_point_term_to_add_eV": {"r²SCAN+rVV10": -0.08}}, {"quantity": "adsorption energy", "definition": "The energy of the adsorbed complex less that of the reactants apart. It's negative where the gas binds, before it reacts. Only places near the reacting sites were searched.", "eV": {"r²SCAN+rVV10": -0.25, "HSE06-D3(BJ)": -0.23, "rev-vdW-DF2": -0.2, "RPBE": 0.11, "ωB97M-V on a cluster": -0.24}, "agreement": "The slab's 3 methods with dispersion agree on the sign, and span 0.05 eV, or 20% of r²SCAN+rVV10's value. RPBE, without dispersion, has the opposite sign to r²SCAN+rVV10.", "zero_point_term_to_add_eV": {"r²SCAN+rVV10": 0.03}}, {"quantity": "reaction energy", "definition": "The energy of the path's end less that of the reactants apart. It's negative where the step releases energy. The product is the minimum in which this path ends, and may not be the lowest.", "eV": {"r²SCAN+rVV10": -2.22, "HSE06-D3(BJ)": -2.21, "rev-vdW-DF2": -2.01, "RPBE": -1.31, "ωB97M-V on a cluster": -2.28}, "agreement": "The slab's 3 methods with dispersion agree on the sign, and span 0.21 eV, or 9% of r²SCAN+rVV10's value. RPBE, without dispersion, has the same sign as r²SCAN+rVV10.", "zero_point_term_to_add_eV": {"r²SCAN+rVV10": 0.1}}], "rate_constants": {"about": "log₁₀ of rates in s⁻¹ over one saddle at one site, by harmonic transition-state theory. Each takes its method's energies, and r²SCAN+rVV10's quantum vibrations of the atoms that the zero-point terms cover, with those under 50 cm⁻¹ raised to that. The spread is that of the methods with dispersion. It isn't the whole error, since tunnelling, other paths, anharmonic motion and the other atoms' entropy are left out. None is given where a barrier is too low for the theory, or from a molecule that the method binds by under 3kT. They haven't been checked against measurements, and aren't rates of growth or etching.", "tables": [{"of": "From the gas over the saddle. It's for a free site and an ideal gas at 1 Torr, and holds while adsorbed molecules mostly desorb again. None is given where they would mostly fill the site.", "rates": [{"celsius": 25, "log10_per_second": {"r²SCAN+rVV10": -22.4, "HSE06-D3(BJ)": -31.8, "rev-vdW-DF2": -19.3, "RPBE": -29.3}, "spread_in_decades": 12.5}, {"celsius": 250, "log10_per_second": {"r²SCAN+rVV10": -11.7, "HSE06-D3(BJ)": -17.1, "rev-vdW-DF2": -9.9, "RPBE": -15.7}, "spread_in_decades": 7.2}, {"celsius": 600, "log10_per_second": {"r²SCAN+rVV10": -5.8, "HSE06-D3(BJ)": -9.0, "rev-vdW-DF2": -4.7, "RPBE": -8.1}, "spread_in_decades": 4.3}]}, {"of": "From the adsorbed complex over the saddle. The molecule can desorb instead, so this doesn't rank gases by how readily they react.", "rates": [{"celsius": 25, "log10_per_second": {"r²SCAN+rVV10": -16.7, "HSE06-D3(BJ)": -25.6, "rev-vdW-DF2": -12.7, "RPBE": null}, "spread_in_decades": 12.9}, {"celsius": 250, "log10_per_second": {"r²SCAN+rVV10": -4.7, "HSE06-D3(BJ)": -9.8, "rev-vdW-DF2": -2.4, "RPBE": null}, "spread_in_decades": 7.4}]}, {"of": "Backwards from the path's end over the saddle.", "rates": [{"celsius": 25, "log10_per_second": {"r²SCAN+rVV10": -47.7, "HSE06-D3(BJ)": -56.9, "rev-vdW-DF2": -41.0, "RPBE": -39.2}, "spread_in_decades": 15.9}, {"celsius": 250, "log10_per_second": {"r²SCAN+rVV10": -21.6, "HSE06-D3(BJ)": -26.9, "rev-vdW-DF2": -17.8, "RPBE": -16.8}, "spread_in_decades": 9.1}, {"celsius": 600, "log10_per_second": {"r²SCAN+rVV10": -7.7, "HSE06-D3(BJ)": -10.8, "rev-vdW-DF2": -5.4, "RPBE": -4.8}, "spread_in_decades": 5.4}]}]}, "notes": ["ωB97M-V on a cluster gave no energy for the saddle. A closed shell or a doublet on the cluster can't stand for the slab's spin."], "states": {"about": "All of these are r²SCAN+rVV10's, unless a key names another method. An atom's number is its place in the cell, and a bonded neighbour is any atom within about 1.3 times the sum of the covalent radii, which at a saddle can be a mere contact. Energies count from the surface before the step, with any arriving gas far away. An imaginary wavenumber is from DFT's curvature along a direction that the optimiser's model gave, so its size is roughly a lower limit. Stiff vibrations are the harmonic ones above 1300 cm⁻¹, of the atoms around the reacting bonds alone. An atom's moment is that within its Voronoi cell. A slab's gap and edges are those of the whole thin slab at its k-points, surface states and underside included, so they aren't the material's own. Where a molecule has no bound empty level, its LUMO is a state of its box. The dipole is the whole cell's, and is positive where its positive end is on top. Bader's charges are from VASP's smooth valence density, in basins that critic2 found, and in tests lay up to 0.23 e from those of our DFT code (about 6% of Si's, and 10% of H's). ", "in_order": [{"state": "the surface before the step", "is": "a minimum", "lengths_Å": {"C85–Si82": 1.87}, "stiff_vibrations_per_cm": [2985, 2985, 2987], "bonded_neighbours_Å": {"Si82": "C85 1.87, C94 1.87, C96 1.87, C70 1.89", "C85": "H109 1.10, Si82 1.87, Si73 1.87, Si83 1.87"}, "bader_charges_e": {"Si82": 2.78, "C85": -2.11}, "gap_eV": {"r²SCAN+rVV10": 2.93, "HSE06-D3(BJ)": 3.52}, "band_edges_from_the_vacuum_eV": {"r²SCAN+rVV10": {"highest_filled": -4.09, "lowest_empty": -1.16}, "HSE06-D3(BJ)": {"highest_filled": -4.45, "lowest_empty": -0.93}}, "dipole_e_Å": 1.14}, {"state": "the arriving gas", "is": "a molecule of H₂O₂", "lengths_Å": {"O121–O122": 1.45}, "stiff_vibrations_per_cm": [1326, 1430, 3721, 3733], "bonded_neighbours_Å": {"O121": "H123 0.97, O122 1.45", "O122": "H124 0.97, O121 1.45"}, "bader_charges_e": {"O121": -0.62, "O122": -0.62}, "homo_lumo_gap_eV": {"r²SCAN+rVV10": 5.91, "HSE06-D3(BJ)": 7.35}}, {"state": "the adsorbed complex", "is": "a minimum off the path, the lowest that was found with the gas whole, which may lie at another site", "energy_eV": -0.25, "lengths_Å": {"O121–O122": 1.46, "H123–H118": 1.98, "H123–H119": 2.06}, "stiff_vibrations_per_cm": [1324, 1440, 2983, 2995, 3014, 3639, 3719], "bonded_neighbours_Å": {"H118": "C94 1.10", "H119": "C95 1.10", "O121": "H123 0.97, O122 1.46", "O122": "H124 0.97, O121 1.46", "H123": "O121 0.97"}, "bader_charges_e": {"H118": 0.0, "H119": 0.01, "O121": -0.65, "O122": -0.63, "H123": 0.64, "sum over the atoms from the gas": -0.03}, "gap_eV": {"r²SCAN+rVV10": 2.93, "HSE06-D3(BJ)": 3.52}, "dipole_e_Å": 1.03}, {"state": "the path's start", "is": "a minimum", "energy_eV": -0.21, "lengths_Å": {"O121–O122": 1.46, "C85–O121": 3.58, "Si82–O122": 3.71, "C85–Si82": 1.88}}, {"state": "the saddle", "is": "a saddle", "energy_eV": 1.48, "lengths_Å": {"O121–O122": 2.05, "C85–O121": 3.15, "Si82–O122": 1.93, "C85–Si82": 1.86}, "imaginary_wavenumber_per_cm": 603, "stiff_vibrations_per_cm": [3013, 3016, 3028, 3474, 3757], "bonded_neighbours_Å": {"Si82": "C85 1.86, C94 1.86, C96 2.02, C70 2.04, O122 1.93", "C85": "H109 1.10, Si73 1.86, Si82 1.86, Si83 1.86", "O121": "H123 0.97", "O122": "H124 0.98, Si82 1.93"}, "bader_charges_e": {"Si82": 2.78, "C85": -2.15, "O121": -0.97, "O122": -0.99, "sum over the atoms from the gas": -0.72}, "moments_muB": {"cell": 0.0, "O121": 0.2}, "gap_eV": {"r²SCAN+rVV10": 0.79, "HSE06-D3(BJ)": 1.47}, "dipole_e_Å": 0.77}, {"state": "the path's end", "is": "a minimum", "energy_eV": -2.22, "lengths_Å": {"O121–O122": 2.76, "C85–O121": 3.46, "Si82–O122": 1.66, "C85–Si82": 1.83}, "stiff_vibrations_per_cm": [1348, 1640, 2992, 3008, 3009, 3444, 3836], "bonded_neighbours_Å": {"Si82": "O122 1.66, C85 1.83, C94 1.83, C70 1.92", "C85": "H109 1.10, Si83 1.83, Si82 1.83, Si73 1.87", "O121": "H123 0.96, H124 0.98", "O122": "C96 1.41, Si82 1.66"}, "bader_charges_e": {"Si82": 2.87, "C85": -2.15, "O121": -1.29, "O122": -1.39, "sum over the atoms from the gas": -1.42}, "gap_eV": {"r²SCAN+rVV10": 2.86, "HSE06-D3(BJ)": 3.47}, "dipole_e_Å": 0.93, "other_bonds_since_the_reactants": "C96–O122 and O121–H124 formed, and Si82–C96 and O122–H124 parted"}]}, "structures": {"about": "Positions in Å of the reacting groups and the atoms that hold them, with the vacuum along +z. The minima and saddles are r²SCAN+rVV10's. The slab is periodic in its plane, so two bonded atoms may be printed a cell apart.", "the path's start": "C70 7.10 3.08 13.16; Si73 9.77 4.61 15.05; Si82 7.10 3.08 15.05; Si83 7.10 6.15 15.04; C85 7.99 4.62 15.64; C94 5.32 3.08 15.64; C96 7.99 1.53 15.64; H109 7.98 4.69 16.74; O121 6.56 4.33 18.92; O122 7.17 3.02 18.76; H123 6.98 4.61 19.74; H124 7.65 3.15 17.92", "the saddle": "C70 7.11 3.06 13.26; Si73 9.77 4.63 15.03; Si82 7.08 3.10 15.30; Si83 7.09 6.16 15.02; C85 8.02 4.67 15.64; C94 5.26 3.08 15.64; C96 8.08 1.39 15.70; H109 8.04 4.83 16.73; O121 7.06 4.03 18.57; O122 7.29 2.58 17.15; H123 6.68 3.43 19.22; H124 8.03 3.02 17.63", "the path's end": "C70 7.11 3.07 13.25; Si73 9.75 4.62 15.03; Si82 6.98 3.29 15.15; Si83 7.09 6.23 15.01; C85 7.98 4.75 15.62; C94 5.21 3.15 15.62; C96 8.23 1.12 15.93; H109 8.00 4.78 16.72; O121 8.99 3.18 18.53; O122 7.55 2.29 16.35; H123 8.51 2.95 19.34; H124 8.41 2.88 17.80"}, "notes_on_the_results": {"doubts": ["It ends on a hexagonally stacked bilayer, which is one of this polytype's two sorts of terrace.", "By the path's end, Si82–C96 and O122–H124 parted too. The search didn't ask for that, and the energies include it.", "The single point of the saddle has a force of 0.10 eV/Å, where the run that made its structure had 0.02. That run had no spin, and the single point has moments."]}, "run_times": ["search for the step's paths with the learned potential PET-MAD and D3(BJ), 2 runs (124 atoms): 2,924 to 7,896 s each on 16 vCPUs (AMD EPYC, Intel Xeon).", "starts for a second search with the learned potential PET-MAD and D3(BJ), 2 runs (124 atoms): 147 to 476 s each on 8 vCPUs (AMD EPYC, Intel Xeon).", "searches for saddles and their ends with a learned potential, and not DFT, 2 runs (124 atoms): 178 to 428 s each on one shared H100.", "search for the lowest product with the learned potential PET-MAD and D3(BJ) (124 atoms): 443 s on 16 vCPUs (AMD EPYC).", "single points on a second search's paths with the learned potential PET-MAD and D3(BJ) (124 atoms): 53 s on 4 vCPUs (Intel Xeon).", "single points of a molecule or a capped cluster in HSE06-D3(BJ), ωB97M-V, r²SCAN+rVV10, in a triple-zeta basis, in PySCF, 2 runs (4 to 30 atoms): 19 to 250 s each on 8 vCPUs (AMD EPYC, Intel Xeon).", "single points of a molecule or a capped cluster in HSE06-D3(BJ), ωB97M-V, r²SCAN+rVV10, in a triple-zeta basis, in PySCF, 2 runs (34 atoms): 261 to 292 s each on 16 vCPUs (AMD EPYC, Intel Xeon).", "search for open lines to the bond with the learned potential PET-MAD and D3(BJ) (124 atoms): 822 s on 16 vCPUs (AMD EPYC)."]}